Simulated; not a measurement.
{"step": "Si2H6* → SiH3SiH2* + H*", "covered_by": "(CH3)3CN*, 3 in the cell, or 1.7 a nm²", "face": "Mo(110)", "about": "Part of a network of reactions for the thermal atomic layer deposition of Mo on itself. The slab was cut from the crystal at rev-vdW-DF2's lattice (a = 3.149 Å), and is 6.7 Å thick, with its lowest 50% of atoms held. In rev-vdW-DF2's tests of this slab with Cl, CO and an adatom, a finer k-mesh than the energies' moved an energy of adsorption by up to 0.03 eV (1.5%), a wider cell (where the site was the same) by 0.02 eV (0.8%), and more held layers by 0.02 eV (0.9%), where the percentages are of those energies' mean size. ", "method": "Plane-wave PAW DFT in our DFT code. rev-vdW-DF2 made the structures and vibrations, from starts that learned potentials proposed, and r²SCAN+rVV10, optB88-vdW and RPBE are single points on those structures. optB88-vdW is close kin to rev-vdW-DF2, so their agreement shows little. RPBE has no dispersion, so it binds large fragments too weakly, to the slab and to each other. A star marks what is adsorbed. Energies are electronic, with no zero-point energy unless they say so. PET-MAD ran with D3 dispersion. The slab is Mo100, with its lowest 50 atoms held, in a cell of 1.75 nm² by 27.5 Å, with a dipole correction. Its k-mesh is 2×2 shifted for structures and 3×3 for energies, which are extrapolated from a Gaussian smearing of 0.2 eV. Each energy had a search for lower electronic states. rev-vdW-DF2's also tested for a magnet, and the other methods have spin only where it found one. In a bond or a structure the slab's atoms are marked (s) and the layer's (l), and z is from the slab's highest atom under the layer alone. Atoms count as bonded within 1.22 times the sum of their covalent radii plus 0.1 Å, and hollows of different stacking aren't told apart. Wavenumbers are with the slab held still, so by the reduced mass the stretch of a bond to one of its atoms is too low, by up to about half where that atom is much the lighter. The layer is held still too, so the stretch of a heavy atom's bond to one of its light atoms can be several times too low. The layer's copies are spectators, and whatever the equation names is added to them. Every structure has that same count, which stay whole on the slab but are arranged anew, and its energy is taken against the layer alone, as its own search arranged it, which needn't be the lowest way. What is added can squeeze the spectators into the rest of a small cell, which can cost more than on a wide face at this coverage. Only a metal atom that is added, bare or in a complex, may bond to spectators, and not if one of its ligands is their like. Any other bond to one counts as another species, and so as another step. Whether such a layer would form, or last at a process's temperature, isn't tested here. Each reactant and product is at its lowest found, in a cell of its own with the whole layer. But Si2H6* was sought by landing the free molecule, so a lower form may lie behind a barrier. A path may pass through such a form, and the values still count from the given one.", "the_layer_alone_in_rev-vdW-DF2": {"copies_by_their_bonds": {"N to 3 Mo": 3}}, "search": "The learned potential PET-MAD began 18 scans and 40 guesses with the bonds half made, tried tops in 48 further arrangements of the spectators, and refined the lowest. DFT tried 2 of its lowest paths, and a lower one may exist. Moves between sites, of the spectators too, are taken to be faster than the step.", "known_errors": ["Against 15 barriers of small molecules on Ru, Rh, Ir and NiAl, derived from measurements (three are those of functionals that match molecular beams, one of them RPBE), the mean absolute error was 0.41 eV (46% of the mean size) in rev-vdW-DF2, 0.50 (55%) in r²SCAN+rVV10, 0.35 (39%) in optB88-vdW and 0.16 (18%) in RPBE. On average rev-vdW-DF2 put the 7 from the gas 0.56 eV (77%) too low, the 5 splittings on the surface 0.29 eV (31%) too low and the 3 recombinations 0.28 eV (22%) too high. In rev-vdW-DF2, 29 differences between them of over 0.2 eV (0.87 on average) were 58% off, and 86% had the right sign. So rev-vdW-DF2 missed our pass mark (0.2 eV and 25%, with differences under 50% off and 85% right in sign). RPBE met it. Trends between faces are barely tested. No measured case had a halogen, a precursor or a large ligand, or was on Mo or a silicide.", "That check is of clean faces. Among spectators only two values were checked, water's binding among O on Ru and CO's barrier to burning among O on Rh (with 0.44 of a layer, against the measured 0.5), and the mean absolute error was 0.18 eV (20% of the mean size) in rev-vdW-DF2, 0.33 (37%) in r²SCAN+rVV10, 0.18 (21%) in optB88-vdW and 0.27 (30%) in RPBE. These are too few for a pass.", "A lower arrangement may exist. A fragment that is no step's reactant has seldom had such a start.", "Of 161 random states and tops on covered faces, a search twice as long from another seed found one lower by over 0.1 eV for 29 (18%), by 1.12 eV at most, and only a higher one for 25. It found one for 1 of the 2 that had none.", "In 14 random cases with no spin in the narrower cells, VASP's r²SCAN+rVV10 gave the saddles' heights over their two ends within 0.008 eV of this program's on average (1.0% of their mean size), and 0.04 eV at worst."], "outcome": "The top is a saddle that was converged on DFT's forces, with a negative curvature along its mode. DFT relaxations from its two sides gave the structures before and after it. Those could stop at 0.05 eV/Å, so either may be a shelf and no true minimum. The saddle's mode hardly changes the reacting Si–H distance, so it's mainly another motion, such as a turn, a slide or an approach to the slab.", "top_above_the_reactants_eV": {"covered": {"rev-vdW-DF2": 0.04, "r²SCAN+rVV10": 0.0, "optB88-vdW": 0.05, "RPBE": 0.38, "range": "0.38 eV, 323% of their mean size (0.05 eV without RPBE)"}}, "top_above_the_free_molecule_eV": {"covered": {"rev-vdW-DF2": -0.25, "r²SCAN+rVV10": -0.31, "optB88-vdW": -0.36, "RPBE": 0.59, "range": "0.95 eV, 252% of their mean size (0.11 eV without RPBE)", "signs": "differ, but only by RPBE's"}}, "top_above_the_products_eV": {"covered": {"rev-vdW-DF2": 3.01, "r²SCAN+rVV10": 3.29, "optB88-vdW": 2.76, "RPBE": 2.93, "range": "0.53 eV, 18% of their mean size (0.53 eV without RPBE)"}}, "reaction_energy_eV": {"covered": {"rev-vdW-DF2": -2.96, "r²SCAN+rVV10": -3.29, "optB88-vdW": -2.71, "RPBE": -2.55, "range": "0.74 eV, 26% of their mean size (0.58 eV without RPBE)", "signs": "agree"}}, "rates": {"about": "By transition-state theory, at kT/h over the highest in free energy of the top and the two sides, with no tunnelling, diffusion or count of equivalent paths. Where two fragments meet, a constant is per site, and is to be multiplied by both coverages. The adsorbate's atoms vibrate harmonically on a rigid slab, with imaginary modes and those under 50 cm⁻¹ raised to that, which understates the entropy of what is loosely bound. They leave out the layer's own vibrations and the entropy of its arrangements.", "°C": [200, 300, 400], "forward": {"rev-vdW-DF2_zero_point_change_to_the_top_eV": 0.0, "rev-vdW-DF2_prefactor_over_the_top_at_300_°C_per_s": "4.2e+11", "log10_rate_constant_per_s": {"rev-vdW-DF2": [11.2, 11.3, 11.3], "r²SCAN+rVV10": [11.7, 11.7, 11.6], "optB88-vdW": [11.1, 11.2, 11.2], "RPBE": [7.7, 8.3, 8.8], "range": [4.0, 3.4, 2.8], "range_without_RPBE": [0.6, 0.5, 0.4]}}, "backward": {"rev-vdW-DF2_zero_point_change_to_the_top_eV": 0.09, "rev-vdW-DF2_prefactor_over_the_top_at_300_°C_per_s": "2.1e+13", "log10_rate_constant_per_s": {"rev-vdW-DF2": [-19.7, -13.9, -9.8], "r²SCAN+rVV10": [-22.7, -16.4, -12.0], "optB88-vdW": [-17.1, -11.7, -8.0], "RPBE": [-18.9, -13.2, -9.2], "range": [5.6, 4.7, 4.0], "range_without_RPBE": [5.6, 4.7, 4.0]}}, "from_the_gas": {"about": "Of an ideal gas that is trapped at every collision, and then either leaves or takes this step, on 15 sites a nm². It assumes a free way to where the path begins, which may be a ready hole in the layer, so the real chance may be orders of magnitude lower.", "collisions_per_site_and_s_at_10_Pa": [10000.0, 9300.0, 8600.0], "log10_chance_per_collision_if_the_way_in_is_free": {"rev-vdW-DF2": [-1.4, -1.7, -1.8], "r²SCAN+rVV10": [-0.8, -1.2, -1.4], "optB88-vdW": [-0.5, -0.8, -1.1], "RPBE": [-10.4, -9.1, -8.2], "range": [9.9, 8.3, 7.1], "range_without_RPBE": [0.9, 0.9, 0.7]}}}, "in_rev-vdW-DF2": {"apart": {"Si2H6*": "it lies clear of the slab", "H*": "H to 3 Mo", "SiH3SiH2*": "Si to 3 Mo; H to 1 Mo (×2)"}, "along_the_path": {"before": {"eV_against_the_top_on_the_structures_mesh": -0.05, "parting_Si5–H8_Å": 1.49, "bonded": "it lies clear of the slab"}, "top": {"eV_against_the_top_on_the_structures_mesh": 0.0, "parting_Si5–H8_Å": 1.49, "bonded": "no bond to the slab"}, "after": {"eV_against_the_top_on_the_structures_mesh": -2.39, "parting_Si5–H8_Å": 2.35, "bonded": "Si to 3 Mo; H to 1 Mo (×2); H to 2 Mo"}}, "at_the_top": {"bonds_to_the_slab_Å": "none, and the nearest contact is 2.70 Å", "own_bonds_Å": {"Si1–H2": 1.5, "Si1–H3": 1.5, "Si1–H4": 1.49, "Si1–Si5": 2.36, "Si5–H6": 1.49, "Si5–H7": 1.51, "Si5–H8": 1.49}, "bader_charge_e": -0.03, "bader_charges_e": {"Si1": 1.93, "H2": -0.65, "H3": -0.65, "H4": -0.64, "Si5": 1.93, "H6": -0.64, "H7": -0.66, "H8": -0.65}, "work_function_eV": {"the_layer_alone": 3.92, "with_it": 3.92}, "wavenumbers_cm-1": "31i 49 59 91 111 145 268 397 416 426 588 597 791 873 890 918 922 926 1966 2140 2149 2156 2157 2186", "to_the_nearest_spectators_Å": ["H8–H(l) 2.23", "Si5–H(l) 2.71", "Si5–H(l) 2.94"], "structure_Å": "Si1 0.00 0.00 5.65; H2 1.01 -0.43 6.67; H3 -1.34 0.05 6.31; H4 0.35 1.38 5.20; Si5 -0.04 -1.50 3.83; H6 1.22 -2.29 3.71; H7 -0.27 -0.76 2.53; H8 -1.18 -2.45 4.01; H(l) -1.21 -4.43 2.99; H(l) 1.76 0.33 2.97; H(l) -2.85 -1.17 3.02"}}, "notes": ["Some of the clean face's values are from a cell of another width.", "In RPBE the reactant lies above the free molecule at this structure, so barriers and rates from that state mean little there."], "doubts": ["Some of these results are doubtful; see the notes after them."], "notes_on_the_results": {"doubts": ["In rev-vdW-DF2 1 of 4 starts of Si2H6* didn't stay as they were. The lowest of those became SiH3SiH2* + H*, 2.83 eV below the given state, which may be short-lived.", "On PET-MAD 47 of 56 starts of Si2H6* broke up, so it may split where it reaches the slab, as most of those starts put it in a ready hole in the layer. Its state is only the lowest that stayed whole."]}, "run_times": ["a search for a fragment's layers with the learned potential PET-MAD (226 atoms): 4,236 s on 16 vCPUs (AMD EPYC).", "anneals by molecular dynamics, and relaxations with a learned potential, and not DFT (142 atoms): 165 s on one shared H100.", "relaxations with a learned potential, and not DFT (142 atoms): 2 s on one shared H100.", "rev-vdW-DF2 relaxation of a slab in our DFT code, 4 runs (142 atoms): 279 to 338 s each on 16 vCPUs (AMD EPYC).", "rev-vdW-DF2 single point on a slab in our DFT code, with a search for lower electronic states, 2 runs (142 atoms): 165 to 881 s each on 16 vCPUs (AMD EPYC, Intel Xeon).", "a search for a fragment's poses with the learned potential PET-MAD (108 atoms): 342 s on 16 vCPUs (Intel Xeon).", "a search for a fragment's poses among spectators with the learned potential PET-MAD (150 atoms): 669 s on 16 vCPUs (AMD EPYC).", "a search for a step's saddles with the learned potential PET-MAD (150 atoms): 2,399 s on 16 vCPUs (AMD EPYC).", "rev-vdW-DF2 search for a saddle and its ends in our DFT code, with the learned potential PET-MAD choosing the steps (150 atoms): 4,688 s on 16 vCPUs (AMD EPYC).", "a run of our DFT code that needed more memory, 2 runs (142 to 150 atoms): 243 to 876 s each on 16 vCPUs (AMD EPYC, Intel Xeon).", "rev-vdW-DF2 single point on a slab in our DFT code, with a search for lower electronic states, 2 runs (142 to 150 atoms): 405 to 460 s each on 32 vCPUs (AMD EPYC, Intel Xeon).", "r²SCAN+rVV10 single point on a slab in our DFT code, with a search for lower electronic states, 2 runs (142 to 150 atoms): 450 to 686 s each on 16 vCPUs (AMD EPYC, Intel Xeon).", "optB88-vdW single point on a slab in our DFT code, with a search for lower electronic states, 2 runs (142 to 150 atoms): 158 to 209 s each on 16 vCPUs (AMD EPYC, Intel Xeon).", "RPBE single point on a slab in our DFT code, with a search for lower electronic states, 2 runs (142 to 150 atoms): 109 to 159 s each on 16 vCPUs (AMD EPYC, Intel Xeon).", "rev-vdW-DF2 force constants of an adsorbate by finite differences in our DFT code, 2 runs (150 atoms): 1,290 to 2,828 s each on 16 vCPUs (Intel Xeon)."]}